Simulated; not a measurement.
{"material": "amorphous Co₅₇P₁₆Nb₁₅B₁₂", "nominal_atomic_percent": {"B": 12.0, "Co": 57.0, "Nb": 15.0, "P": 16.0}, "how_its_cells_were_made": "The learned potential PET-OMat-S 1.0 cooled 4 melts of about 100 atoms (starting temperature 3100 to 3400 K) at 84 to 93 K/ps, with its pressure corrected to DFT's, to 45% of their starting temperature, and then to 300 K in a few ps. VASP, in r²SCAN at one k-point, with collinear spin from a ferromagnetic start, then relaxed each glass's atoms and volume at 0 K. So fast a quench leaves more disorder than a real glass has, and the composition may really crystallise or unmix.", "cell": "Number 3 of 4. One cell's values scatter about the glass's.", "atoms_in_the_cell": {"B": 12, "Co": 57, "Nb": 15, "P": 16}, "structure": {"method": "A learned potential's quench, relaxed in r²SCAN by VASP.", "cubic_cell_side_angstrom": 10.41, "positions_angstrom": {"B": [[9.07, 2.95, 6.26], [6.76, 8.22, 1.28], [2.12, 10.39, 6.38], [10.11, 0.75, 4.23], [4.95, 7.75, 1.74], [9.85, 7.87, 0.86], [8.08, 4.51, 6.22], [4.05, 1.71, 9.84], [4.88, 5.27, 3.91], [5.42, 1.51, 0.78], [7.37, 7.29, 4.24], [7.57, 9.76, 2.05]], "Co": [[2.59, 4.87, 10.21], [4.28, 6.05, 8.51], [5.17, 9.79, 1.19], [0.56, 7.03, 2.32], [2.61, 2.83, 3.94], [5.91, 8.16, 5.53], [5.85, 4.35, 7.32], [6.32, 8.62, 3.12], [0.03, 6.15, 10.34], [1.89, 6.91, 8.86], [9.54, 8.12, 8.99], [8.82, 1.01, 6.27], [2.12, 4.57, 5.72], [4.2, 9.71, 6.85], [0.17, 9.56, 2.81], [9.72, 1.74, 0.37], [4.1, 5.66, 1.66], [8.16, 7.15, 0.36], [3.68, 7.92, 10.35], [5.35, 8.22, 8.38], [7.42, 4.95, 10.24], [6.84, 9.63, 7.23], [2.82, 1.29, 8.08], [8.63, 7.91, 2.57], [10.13, 2.55, 8.18], [0.66, 6.68, 5.78], [5.4, 3.66, 2.85], [5.3, 0.13, 9.33], [5.77, 6.9, 0.03], [1.92, 8.45, 6.83], [1.88, 0.35, 4.07], [1.08, 8.59, 0.1], [9.41, 2.66, 4.22], [10.18, 4.51, 6.25], [1.87, 8.24, 4.25], [6.21, 2.67, 9.69], [2.92, 10.36, 10.24], [4.01, 3.49, 8.79], [7.03, 8.99, 9.79], [9.17, 9.69, 0.65], [4.33, 5.99, 5.79], [4.38, 7.21, 3.62], [0.28, 4.15, 2.01], [6.62, 5.49, 5.08], [8.8, 0.88, 2.58], [0.68, 1.77, 2.56], [8.75, 4.85, 8.2], [1.49, 4.29, 8.16], [6.05, 0.48, 5.43], [0.18, 9.64, 5.57], [4.32, 3.23, 0.75], [7.41, 6.78, 8.66], [6.24, 0.9, 2.86], [7.28, 0.82, 0.68], [7.63, 2.84, 7.53], [4.57, 3.71, 5.26], [3.48, 1.32, 5.7]], "Nb": [[1.7, 2.5, 10.18], [6.61, 6.01, 2.36], [4.37, 9.81, 4.04], [8.52, 7.05, 6.36], [5.4, 1.74, 7.42], [8.1, 9.7, 4.51], [8.99, 5.41, 3.97], [7.05, 2.78, 4.89], [0.62, 10.39, 8.49], [2.72, 8.82, 2.06], [3.35, 1.27, 2.0], [2.4, 5.73, 3.55], [7.87, 3.07, 1.87], [8.15, 0.72, 8.81], [0.96, 1.98, 5.97]], "P": [[3.6, 7.98, 5.55], [0.0, 6.21, 7.97], [2.55, 6.24, 6.96], [9.08, 9.37, 7.17], [3.01, 8.97, 8.59], [4.76, 1.9, 4.09], [6.02, 6.56, 7.03], [0.71, 3.93, 4.23], [8.97, 5.4, 1.45], [8.41, 3.12, 9.67], [2.07, 6.65, 0.81], [3.18, 3.16, 6.89], [2.57, 3.8, 1.89], [0.98, 0.26, 0.92], [10.08, 7.81, 4.23], [5.24, 4.82, 10.1]]}}, "density": {"method": "The volume that VASP's r²SCAN gave after the learned potential's quench.", "known_error": "Against 31 measured amorphous metals it was 3% high on average, and its root-mean-square error in a change was 9%.", "g_per_cm3": 7.92}}